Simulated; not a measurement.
{"formula": "Ag2GeO3", "space_group": "P2_12_12_1", "property": "Raman spectrum", "method": {"name": "harmonic modes at Γ, from force constants, Born charges and Raman tensors by perturbation theory in r²SCAN, with Placzek's formula for a powder's areas at 532 nm and 300 K, off resonance", "program": "The DFT code, with our own scripts for the modes, their symmetries and their areas", "known_error": "In our tests on 40 insulators, half of 110 measured Raman lines were met within 1.4%, and nine in ten within 7%."}, "notes": ["Strongest means of largest area. Widths aren't calculated, and a narrow line may stand taller.", "Only a few kinds of bond are examined in naming a mode's motion, so it may also stretch others.", "Polar modes are given at their transverse frequencies, with only the Raman area that is scattered within about 15 cm⁻¹ of those. Their longitudinal and oblique waves scatter at other frequencies, and are left out of the lines, the total and the shares.", "Stability away from Γ wasn't calculated.", "The remaining notes are on the crystal's structure and ground state.", "r²SCAN puts Cu's and Ag's filled d levels too high, so such a compound's gap is typically 0.8 to 1.5 eV too narrow, and can close."], "caution": "Some of these results are doubtful; see the notes after them.", "structure": {"cell": {"a": 4.655, "b": 6.985, "c": 10.569}, "sites": [["Ag", "4a", 0.0174, 0.1039, 0.2729], ["Ag", "4a", 0.0905, 0.1292, 0.6245], ["Ge", "4a", 0.019, 0.6319, 0.5646], ["O", "4a", 0.1516, 0.9154, 0.959], ["O", "4a", 0.1945, 0.6436, 0.7107], ["O", "4a", 0.2279, 0.3282, 0.9404]], "relaxed_in": "r²SCAN", "starting_structure": "a calculated one from the Materials Project"}, "values": {"lines_allowed_by_symmetry": 69, "strongest_line_cm-1": null, "strongest_line_percent_of_area": null, "strongest_line_efficiency_1e-9_per_cm_per_sr": null, "total_efficiency_1e-9_per_cm_per_sr": null, "lines": [{"frequency_cm-1": 37, "symmetry": "A", "area_percent_of_strongest": null, "kinetic_energy_and_motion": "Ag 84%"}, {"frequency_cm-1": 53, "symmetry": "A", "area_percent_of_strongest": null, "kinetic_energy_and_motion": "Ge 48%, O 30%, Ag 22%"}, {"frequency_cm-1": 55, "symmetry": "B1", "area_percent_of_strongest": null, "kinetic_energy_and_motion": "Ag 93%"}, {"frequency_cm-1": 58, "symmetry": "B1", "area_percent_of_strongest": null, "kinetic_energy_and_motion": "Ag 58%, Ge 27%"}, {"frequency_cm-1": 58, "symmetry": "B2", "area_percent_of_strongest": null, "kinetic_energy_and_motion": "Ag 94%"}, {"frequency_cm-1": 65, "symmetry": "A", "area_percent_of_strongest": null, "kinetic_energy_and_motion": "Ag 95%"}, {"frequency_cm-1": 65, "symmetry": "B3", "area_percent_of_strongest": null, "kinetic_energy_and_motion": "Ag 85%"}, {"frequency_cm-1": 70, "symmetry": "B2", "area_percent_of_strongest": null, "kinetic_energy_and_motion": "Ag 76%"}, {"frequency_cm-1": 73, "symmetry": "B3", "area_percent_of_strongest": null, "kinetic_energy_and_motion": "Ag 93%"}, {"frequency_cm-1": 74, "symmetry": "A", "area_percent_of_strongest": null, "kinetic_energy_and_motion": "Ag 76%"}, {"frequency_cm-1": 82, "symmetry": "B1", "area_percent_of_strongest": null, "kinetic_energy_and_motion": "Ag 86%"}, {"frequency_cm-1": 84, "symmetry": "B2", "area_percent_of_strongest": null, "kinetic_energy_and_motion": "Ag 85%"}, {"frequency_cm-1": 87, "symmetry": "A", "area_percent_of_strongest": null, "kinetic_energy_and_motion": "Ag 96%"}, {"frequency_cm-1": 88, "symmetry": "B3", "area_percent_of_strongest": null, "kinetic_energy_and_motion": "Ag 94%"}, {"frequency_cm-1": 89, "symmetry": "B2", "area_percent_of_strongest": null, "kinetic_energy_and_motion": "Ag 99%"}, {"frequency_cm-1": 92, "symmetry": "B1", "area_percent_of_strongest": null, "kinetic_energy_and_motion": "Ag 83%"}, {"frequency_cm-1": 101, "symmetry": "A", "area_percent_of_strongest": null, "kinetic_energy_and_motion": "Ag 86%"}, {"frequency_cm-1": 103, "symmetry": "B2", "area_percent_of_strongest": null, "kinetic_energy_and_motion": "Ag 74%, Ge 16%"}, {"frequency_cm-1": 106, "symmetry": "A", "area_percent_of_strongest": null, "kinetic_energy_and_motion": "Ag 85%"}, {"frequency_cm-1": 106, "symmetry": "B3", "area_percent_of_strongest": null, "kinetic_energy_and_motion": "Ag 66%, O 23%"}, {"frequency_cm-1": 112, "symmetry": "B1", "area_percent_of_strongest": null, "kinetic_energy_and_motion": "Ag 89%"}, {"frequency_cm-1": 112, "symmetry": "B3", "area_percent_of_strongest": null, "kinetic_energy_and_motion": "Ge 40%, Ag 38%, O 23%"}, {"frequency_cm-1": 125, "symmetry": "B1", "area_percent_of_strongest": null, "kinetic_energy_and_motion": "Ag 50%, Ge 29%, O 21%"}, {"frequency_cm-1": 128, "symmetry": "B3", "area_percent_of_strongest": null, "kinetic_energy_and_motion": "O 51%, Ag 39%"}, {"frequency_cm-1": 137, "symmetry": "B2", "area_percent_of_strongest": null, "kinetic_energy_and_motion": "Ag 53%, Ge 27%, O 20%"}, {"frequency_cm-1": 140, "symmetry": "B3", "area_percent_of_strongest": null, "kinetic_energy_and_motion": "Ag 88%"}, {"frequency_cm-1": 144, "symmetry": "B2", "area_percent_of_strongest": null, "kinetic_energy_and_motion": "Ge 51%, O 26%, Ag 23%"}, {"frequency_cm-1": 166, "symmetry": "A", "area_percent_of_strongest": null, "kinetic_energy_and_motion": "O 74%, Ag 15%"}, {"frequency_cm-1": 173, "symmetry": "B1", "area_percent_of_strongest": null, "kinetic_energy_and_motion": "Ag 43%, Ge 30%, O 27%"}, {"frequency_cm-1": 209, "symmetry": "A", "area_percent_of_strongest": null, "kinetic_energy_and_motion": "Ge 47%, O 44%"}, {"frequency_cm-1": 216, "symmetry": "B1", "area_percent_of_strongest": null, "kinetic_energy_and_motion": "O 94%"}, {"frequency_cm-1": 221, "symmetry": "B3", "area_percent_of_strongest": null, "kinetic_energy_and_motion": "O 52%, Ge 41%"}, {"frequency_cm-1": 224, "symmetry": "B3", "area_percent_of_strongest": null, "kinetic_energy_and_motion": "Ge 48%, O 46%"}, {"frequency_cm-1": 229, "symmetry": "B2", "area_percent_of_strongest": null, "kinetic_energy_and_motion": "O 85%"}, {"frequency_cm-1": 236, "symmetry": "A", "area_percent_of_strongest": null, "kinetic_energy_and_motion": "O 52%, Ge 41%"}, {"frequency_cm-1": 250, "symmetry": "B1", "area_percent_of_strongest": null, "kinetic_energy_and_motion": "Ge 48%, O 37%, Ag 16%"}, {"frequency_cm-1": 253, "symmetry": "B3", "area_percent_of_strongest": null, "kinetic_energy_and_motion": "O 66%, Ge 32%"}, {"frequency_cm-1": 256, "symmetry": "A", "area_percent_of_strongest": null, "kinetic_energy_and_motion": "O 50%, Ge 44%"}, {"frequency_cm-1": 261, "symmetry": "B2", "area_percent_of_strongest": null, "kinetic_energy_and_motion": "Ge 52%, O 39%"}, {"frequency_cm-1": 279, "symmetry": "B3", "area_percent_of_strongest": null, "kinetic_energy_and_motion": "O 79%, Ge 16%"}, {"frequency_cm-1": 299, "symmetry": "B1", "area_percent_of_strongest": null, "kinetic_energy_and_motion": "O 84%"}, {"frequency_cm-1": 310, "symmetry": "A", "area_percent_of_strongest": null, "kinetic_energy_and_motion": "O 91%"}, {"frequency_cm-1": 316, "symmetry": "B2", "area_percent_of_strongest": null, "kinetic_energy_and_motion": "O 93%"}, {"frequency_cm-1": 328, "symmetry": "B1", "area_percent_of_strongest": null, "kinetic_energy_and_motion": "O 82%, Ge 17%"}, {"frequency_cm-1": 329, "symmetry": "B2", "area_percent_of_strongest": null, "kinetic_energy_and_motion": "O 79%, Ge 17%"}, {"frequency_cm-1": 334, "symmetry": "A", "area_percent_of_strongest": null, "kinetic_energy_and_motion": "O 88%"}, {"frequency_cm-1": 373, "symmetry": "B2", "area_percent_of_strongest": null, "kinetic_energy_and_motion": "O 93%"}, {"frequency_cm-1": 378, "symmetry": "B1", "area_percent_of_strongest": null, "kinetic_energy_and_motion": "O 86%"}, {"frequency_cm-1": 381, "symmetry": "B3", "area_percent_of_strongest": null, "kinetic_energy_and_motion": "O 88%"}, {"frequency_cm-1": 408, "symmetry": "B1", "area_percent_of_strongest": null, "kinetic_energy_and_motion": "O 86%"}, {"frequency_cm-1": 409, "symmetry": "B3", "area_percent_of_strongest": null, "kinetic_energy_and_motion": "O 88%"}, {"frequency_cm-1": 417, "symmetry": "A", "area_percent_of_strongest": null, "kinetic_energy_and_motion": "O 82%"}, {"frequency_cm-1": 418, "symmetry": "B2", "area_percent_of_strongest": null, "kinetic_energy_and_motion": "O 81%"}, {"frequency_cm-1": 489, "symmetry": "A", "area_percent_of_strongest": null, "kinetic_energy_and_motion": "O 88%"}, {"frequency_cm-1": 494, "symmetry": "B3", "area_percent_of_strongest": null, "kinetic_energy_and_motion": "O 87%"}, {"frequency_cm-1": 536, "symmetry": "B1", "area_percent_of_strongest": null, "kinetic_energy_and_motion": "O 69%, Ge 31%; stretches Ge–O"}, {"frequency_cm-1": 551, "symmetry": "B2", "area_percent_of_strongest": null, "kinetic_energy_and_motion": "O 73%, Ge 27%; stretches Ge–O"}, {"frequency_cm-1": 716, "symmetry": "B1", "area_percent_of_strongest": null, "kinetic_energy_and_motion": "O 87%; stretches Ge–O"}, {"frequency_cm-1": 723, "symmetry": "A", "area_percent_of_strongest": null, "kinetic_energy_and_motion": "O 84%, Ge 16%; stretches Ge–O"}, {"frequency_cm-1": 726, "symmetry": "B2", "area_percent_of_strongest": null, "kinetic_energy_and_motion": "O 86%; stretches Ge–O"}, {"frequency_cm-1": 742, "symmetry": "B3", "area_percent_of_strongest": null, "kinetic_energy_and_motion": "O 89%; stretches Ge–O"}, {"frequency_cm-1": 745, "symmetry": "A", "area_percent_of_strongest": null, "kinetic_energy_and_motion": "O 90%; stretches Ge–O"}, {"frequency_cm-1": 751, "symmetry": "B2", "area_percent_of_strongest": null, "kinetic_energy_and_motion": "O 80%, Ge 20%; stretches Ge–O"}, {"frequency_cm-1": 752, "symmetry": "B3", "area_percent_of_strongest": null, "kinetic_energy_and_motion": "O 86%; stretches Ge–O"}, {"frequency_cm-1": 755, "symmetry": "B1", "area_percent_of_strongest": null, "kinetic_energy_and_motion": "O 81%, Ge 19%; stretches Ge–O"}, {"frequency_cm-1": 776, "symmetry": "A", "area_percent_of_strongest": null, "kinetic_energy_and_motion": "O 86%; stretches Ge–O"}, {"frequency_cm-1": 778, "symmetry": "B3", "area_percent_of_strongest": null, "kinetic_energy_and_motion": "O 86%; stretches Ge–O"}, {"frequency_cm-1": 805, "symmetry": "B1", "area_percent_of_strongest": null, "kinetic_energy_and_motion": "O 98%; stretches Ge–O"}, {"frequency_cm-1": 810, "symmetry": "B2", "area_percent_of_strongest": null, "kinetic_energy_and_motion": "O 97%; stretches Ge–O"}], "optical_modes_by_where_symmetry_allows_them": {"Raman": "18A", "Raman and infrared": "17B1 + 17B2 + 17B3"}, "mean_electronic_permittivity": 5.36}, "ground_state": {"method": "r²SCAN", "program": "dft", "energy_above_hull_meV_per_atom": 15, "magnetic_order": "none"}, "notes_on_the_results": {"notes": ["In r²SCAN the least direct gap is only 0.51 eV, under our limit of 0.7 eV, below which a response of third order depends strongly on the gap, and may not be converged. So the lines' areas are unsettled, and nothing that rests on them counts as a value.", "Its lines under 50 cm⁻¹ aren't counted among the strongest, in the shares or in the efficiencies. They lie close to the laser's own line, and their areas go nearly as the inverse square of an unsure frequency. As calculated, and in percent of the strongest line above 50 cm⁻¹, the area is under 1 at 37 cm⁻¹.", "By the unsettled areas, the line of largest area above 50 cm⁻¹, at 776 cm⁻¹ and of symmetry A, has an efficiency of 4608 × 10⁻⁹ per cm and steradian, and 37% of the area of all the transverse lines above 50 cm⁻¹. Together, they have 12574 × 10⁻⁹ per cm and steradian.", "In the vibration at 776 cm⁻¹, with the largest move of an atom taken as 0.1 Å, the first-order changes of length include −0.02 to +0.12 Å for Ge–O (1.73 to 1.79 Å long, and changing most at 1.73) and −0.06 to −0.01 Å for Ag–O (2.14 to 2.50 Å long, and changing most at 2.14).", "For the three strongest lines above 50 cm⁻¹ by the unsettled areas, the sites with at least 15% of the kinetic energy are: O1 (81%) in the A line at 776 cm⁻¹; O3 (84%) in the A line at 489 cm⁻¹; O2 (74%) and Ge (16%) in the A line at 723 cm⁻¹. An element's sites are numbered in the structure's order.", "With a least direct gap of only 0.51 eV in r²SCAN, the Raman strengths are rough, and in our test a gap of 1.2 eV gave ZnO the wrong strongest line. They grow fast as a gap narrows, so any error in the gap shows in them, and a laser of 2.33 eV that is near the real gap, or above it, gives other strengths, by resonance."]}, "run_times": {"this_property": ["r²SCAN DFPT Γ-point phonons, permittivity and Born charges with their ground state (24 atoms, 120 k-points, 440-point k-mesh for the density and further k-points of its own for the field's response): 43 min on 16 vCPUs (Intel Xeon).", "r²SCAN DFPT Raman tensors and χ⁽²⁾ with their ground state (24 atoms, 60 k-points, 480-point k-mesh for the density and further k-points of its own for the field's response): 74 min on 16 vCPUs (AMD EPYC).", "Together these used 31 vCPU-hours."]}}